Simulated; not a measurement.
{"material": "monolayer MoTe₂ on Cu₃Au(111)", "family": "contacts to monolayer semiconductors", "design": {"channel": "MoTe2", "contact": "Cu3Au", "face": null}, "system": "monolayer MoTe₂ on Cu₃Au(111)", "channel": "MoTe₂", "contact": "Cu₃Au", "contact_structure": "L1₂", "contact_face": "(111)", "method": "One unstrained sheet on a slab of the contact, relaxed in r²SCAN+rVV10 by our DFT code, with 0.1 eV of Gaussian smearing, from a structure that the learned potential PET-MAD had chosen and relaxed. The free sheet's HSE06 band edges, with spin–orbit shifts from r²SCAN in VASP, are placed by the electrostatic potential at the sheet's innermost atoms. The values are the cells' weighted mean.", "check_against_measurements": {"summary": "Against published spectra of 18 monolayers on clean conductors (such as those of Bruix et al.), hole barriers were 0.20 eV off (root mean square, and 0.64 at worst), and the change from one channel to another 0.13 eV off, while three monolayer transistors' electron barriers (Xing et al. and Liu et al.) were 0.16 to 0.63 eV under the calculated ones. The change from one contact to another is much less sure: in those spectra it was 0.23 eV off, no better than predicting no change (0.20), and in devices, mostly of thicker flakes that were calculated as one sheet, it was 0.34 eV off against 0.42, a gain that rests on one laboratory's series, with only 5 of 14 large calculated changes measured at half their size or more. One more measured contact gave no result, as its relaxation didn't settle. A later comparison, with one spectrum each of MoSSe, WSSe, PtTe₂, phosphorene, arsenene and PbI₂ (such as that of Sakano et al.), was worse: their hole barriers were 0.38 eV off (0.73 for phosphorene), and a change of channel 0.41 eV, against 0.73 for predicting none. Beyond those, only the dichalcogenides of Mo and W, PtSe₂, InSe and GaSe were compared. The other properties, the metallic compounds and most of the other contacts weren't.", "properties": {"electron barrier": {"bar": "missed, with an error of 0.23 eV in a change of contact in spectra, against 0.20 for predicting no change, though it met the bar in devices and, over all the spectra, for a change of channel", "least_change_taken_as_resolved": "0.45 eV"}, "hole barrier": {"bar": "missed, with an error of 0.23 eV in a change of contact in spectra, against 0.20 for predicting no change, though it met the bar in devices and, over all the spectra, for a change of channel", "least_change_taken_as_resolved": "0.45 eV"}}, "failed": {"a barrier's change between two contacts, against spectra": "an error in a change of 0.23 eV, against a bar of 0.40 and 0.20 for predicting no change, though it beat that against devices"}}, "limits": "This is an ideal, clean and static contact to an undoped sheet, unlike a metal that is evaporated straight onto one. The free sheet's edges are moved rigidly, which leaves out the contact's screening of the gap and the mixing of their states. Barriers read from transistors can be far lower. Only pure Fe, Co and Ni have spin, and no charge density wave is looked for. The sheet can shift one thin slab's work function by up to about 0.3 eV.", "caution": "Some of these results are doubtful; see the notes after them.", "definitions": "The electron barrier is the sheet's conduction edge less the Fermi level, and the hole barrier the Fermi level less its valence edge. The spacing is between the two facing planes of atoms. The work of separation parts the two without letting either relax.", "free_sheet": {"structure": "2H", "lattice_A": [3.539, 3.539], "ionisation_energy_eV": 5.079, "electron_affinity_eV": 3.703}, "values": {"electron_barrier_eV": 0.542, "hole_barrier_eV": 0.834, "work_function_of_slab_underside_eV": 4.937, "vacuum_level_change_on_adding_sheet_eV": -0.724, "rigid_work_of_separation_J_per_m2": 0.906, "spacing_between_outer_planes_A": 2.653}, "cells": [{"contact_thickness": "5 planes", "contact_strains": [0.0099, 0.0099], "area_A2": 97.61, "weight": 0.5, "values": {"electron_barrier_eV": 0.512, "hole_barrier_eV": 0.864, "work_function_of_slab_underside_eV": 4.929, "vacuum_level_change_on_adding_sheet_eV": -0.749, "rigid_work_of_separation_J_per_m2": 0.928, "spacing_between_outer_planes_A": 2.656}, "largest_force_eV_per_A": 0.007, "structure_from_learned_potential": {"cell_A": [[10.616, 0.0, 0.0], [-5.308, 9.194, 0.0], [0.0, 0.0, 28.944]], "symbols": ["Mo", "Te", "Te", "Mo", "Te", "Te", "Mo", "Te", "Te", "Mo", "Te", "Te", "Mo", "Te", "Te", "Mo", "Te", "Te", "Mo", "Te", "Te", "Mo", "Te", "Te", "Mo", "Te", "Te", "Au", "Au", "Au", "Au", "Cu", "Cu", "Cu", "Cu", "Cu", "Cu", "Cu", "Cu", "Cu", "Cu", "Cu", "Cu", "Au", "Au", "Au", "Au", "Cu", "Cu", "Cu", "Cu", "Cu", "Cu", "Cu", "Cu", "Cu", "Cu", "Cu", "Cu", "Au", "Au", "Au", "Au", "Cu", "Cu", "Cu", "Cu", "Cu", "Cu", "Cu", "Cu", "Cu", "Cu", "Cu", "Cu", "Au", "Au", "Au", "Au", "Cu", "Cu", "Cu", "Cu", "Cu", "Cu", "Cu", "Cu", "Cu", "Cu", "Cu", "Cu", "Au", "Au", "Au", "Au", "Cu", "Cu", "Cu", "Cu", "Cu", "Cu", "Cu", "Cu", "Cu", "Cu", "Cu", "Cu"], "positions_A": [[4.429, 5.627, 20.142], [4.429, 7.682, 21.901], [4.41, 7.638, 18.298], [2.65, 8.688, 20.095], [2.651, 10.727, 21.89], [2.652, 10.727, 18.276], [0.883, 11.75, 20.094], [0.904, 13.789, 21.898], [0.856, 13.796, 18.297], [7.958, 5.629, 20.072], [7.96, 7.662, 21.866], [7.959, 7.664, 18.223], [6.195, 8.681, 20.073], [6.177, 10.709, 21.9], [6.206, 10.749, 18.301], [4.417, 11.75, 20.096], [4.399, 13.789, 21.899], [4.448, 13.796, 18.299], [11.49, 5.625, 20.142], [11.49, 7.682, 21.9], [11.509, 7.637, 18.299], [9.721, 8.68, 20.073], [9.743, 10.708, 21.898], [9.712, 10.749, 18.299], [7.959, 11.741, 20.143], [7.961, 13.792, 21.944], [7.96, 13.792, 18.407], [5.316, 0.002, 15.609], [2.656, 4.595, 15.621], [-0.005, 0.001, 15.608], [-2.653, 4.589, 15.608], [2.655, 9.262, 15.569], [5.32, 4.649, 15.614], [-2.654, 9.227, 15.595], [-0.01, 4.646, 15.616], [1.279, 6.877, 15.616], [3.939, 2.258, 15.614], [-4.014, 6.874, 15.593], [-1.389, 2.26, 15.568], [4.031, 6.878, 15.616], [6.696, 2.262, 15.568], [-1.293, 6.874, 15.592], [1.366, 2.26, 15.616], [2.654, 7.662, 13.486], [5.308, 3.065, 13.486], [-2.654, 7.662, 13.486], [0.0, 3.065, 13.486], [5.308, 7.662, 13.484], [7.962, 3.065, 13.484], [0.0, 7.662, 13.484], [2.654, 3.065, 13.484], [3.981, 5.363, 13.484], [6.635, 0.766, 13.484], [-1.327, 5.363, 13.484], [1.327, 0.766, 13.484], [6.635, 5.363, 13.484], [9.289, 0.766, 13.484], [1.327, 5.363, 13.484], [3.981, 0.766, 13.484], [5.308, 6.129, 11.337], [7.962, 1.532, 11.337], [0.0, 6.129, 11.337], [2.654, 1.532, 11.337], [-2.654, 6.129, 11.346], [0.0, 1.532, 11.346], [2.654, 6.129, 11.346], [5.308, 1.532, 11.346], [6.635, 3.831, 11.346], [3.981, 8.428, 11.346], [1.327, 3.831, 11.346], [-1.327, 8.428, 11.346], [-1.327, 3.831, 11.346], [-3.981, 8.428, 11.346], [3.981, 3.831, 11.346], [1.327, 8.428, 11.346], [-2.654, 4.597, 9.229], [0.0, 0.0, 9.229], [2.654, 4.597, 9.229], [5.308, 0.0, 9.229], [0.0, 4.597, 9.183], [-2.654, 9.194, 9.183], [5.308, 4.597, 9.183], [2.654, 9.194, 9.183], [-1.327, 2.298, 9.183], [-3.981, 6.896, 9.183], [3.981, 2.298, 9.183], [1.327, 6.896, 9.183], [1.327, 2.298, 9.183], [-1.327, 6.896, 9.183], [6.635, 2.298, 9.183], [3.981, 6.896, 9.183], [0.0, 3.065, 7.0], [-2.654, 7.662, 7.0], [5.308, 3.065, 7.0], [2.654, 7.662, 7.0], [2.654, 3.065, 7.096], [0.0, 7.662, 7.096], [7.962, 3.065, 7.096], [5.308, 7.662, 7.096], [1.327, 0.766, 7.096], [-1.327, 5.363, 7.096], [6.635, 0.766, 7.096], [3.981, 5.363, 7.096], [3.981, 0.766, 7.096], [1.327, 5.363, 7.096], [9.289, 0.766, 7.096], [6.635, 5.363, 7.096]]}, "structure_after_dft": {"cell_A": [[10.616, 0.0, 0.0], [-5.308, 9.194, 0.0], [0.0, 0.0, 28.944]], "symbols": ["Mo", "Te", "Te", "Mo", "Te", "Te", "Mo", "Te", "Te", "Mo", "Te", "Te", "Mo", "Te", "Te", "Mo", "Te", "Te", "Mo", "Te", "Te", "Mo", "Te", "Te", "Mo", "Te", "Te", "Au", "Au", "Au", "Au", "Cu", "Cu", "Cu", "Cu", "Cu", "Cu", "Cu", "Cu", "Cu", "Cu", "Cu", "Cu", "Au", "Au", "Au", "Au", "Cu", "Cu", "Cu", "Cu", "Cu", "Cu", "Cu", "Cu", "Cu", "Cu", "Cu", "Cu", "Au", "Au", "Au", "Au", "Cu", "Cu", "Cu", "Cu", "Cu", "Cu", "Cu", "Cu", "Cu", "Cu", "Cu", "Cu", "Au", "Au", "Au", "Au", "Cu", "Cu", "Cu", "Cu", "Cu", "Cu", "Cu", "Cu", "Cu", "Cu", "Cu", "Cu", "Au", "Au", "Au", "Au", "Cu", "Cu", "Cu", "Cu", "Cu", "Cu", "Cu", "Cu", "Cu", "Cu", "Cu", "Cu"], "positions_A": [[4.428, 5.624, 20.095], [4.426, 7.688, 21.843], [4.409, 7.628, 18.249], [2.651, 8.689, 20.036], [2.651, 10.728, 21.827], [2.651, 10.728, 18.208], [0.886, 11.747, 20.036], [0.906, 13.785, 21.843], [0.846, 13.8, 18.249], [7.959, 5.624, 20.022], [7.959, 7.663, 21.81], [7.959, 7.663, 18.182], [6.193, 8.683, 20.022], [6.171, 10.711, 21.843], [6.214, 10.755, 18.249], [4.416, 11.747, 20.036], [4.396, 13.785, 21.843], [4.456, 13.8, 18.248], [11.491, 5.624, 20.095], [11.492, 7.688, 21.843], [11.509, 7.629, 18.248], [9.725, 8.683, 20.022], [9.748, 10.71, 21.843], [9.704, 10.755, 18.249], [7.959, 11.741, 20.095], [7.959, 13.793, 21.892], [7.959, 13.793, 18.362], [5.317, 0.005, 15.596], [2.654, 4.597, 15.628], [-0.009, 0.005, 15.596], [-2.654, 4.586, 15.596], [2.654, 9.268, 15.553], [5.325, 4.637, 15.616], [-2.654, 9.226, 15.575], [-0.017, 4.636, 15.615], [1.284, 6.89, 15.616], [3.955, 2.264, 15.616], [-4.009, 6.879, 15.575], [-1.391, 2.262, 15.553], [4.024, 6.89, 15.616], [6.699, 2.262, 15.554], [-1.299, 6.879, 15.574], [1.353, 2.264, 15.616], [2.654, 7.662, 13.484], [5.308, 3.065, 13.484], [-2.654, 7.662, 13.484], [0.0, 3.065, 13.484], [5.308, 7.662, 13.474], [7.962, 3.065, 13.474], [0.0, 7.662, 13.474], [2.654, 3.065, 13.474], [3.981, 5.363, 13.474], [6.635, 0.766, 13.474], [-1.327, 5.363, 13.474], [1.327, 0.766, 13.474], [6.635, 5.363, 13.474], [9.289, 0.766, 13.474], [1.327, 5.363, 13.474], [3.981, 0.766, 13.474], [5.308, 6.129, 11.347], [7.962, 1.532, 11.347], [0.0, 6.129, 11.347], [2.654, 1.532, 11.347], [-2.654, 6.129, 11.361], [0.0, 1.532, 11.361], [2.654, 6.129, 11.361], [5.308, 1.532, 11.361], [6.635, 3.831, 11.361], [3.981, 8.428, 11.361], [1.327, 3.831, 11.361], [-1.327, 8.428, 11.361], [-1.327, 3.831, 11.361], [-3.981, 8.428, 11.361], [3.981, 3.831, 11.361], [1.327, 8.428, 11.361], [-2.654, 4.597, 9.26], [0.0, 0.0, 9.26], [2.654, 4.597, 9.26], [5.308, 0.0, 9.26], [0.0, 4.597, 9.219], [-2.654, 9.194, 9.219], [5.308, 4.597, 9.219], [2.654, 9.194, 9.219], [-1.327, 2.298, 9.219], [-3.981, 6.896, 9.219], [3.981, 2.298, 9.219], [1.327, 6.896, 9.219], [1.327, 2.298, 9.219], [-1.327, 6.896, 9.219], [6.635, 2.298, 9.219], [3.981, 6.896, 9.219], [0.0, 3.065, 7.054], [-2.654, 7.662, 7.054], [5.308, 3.065, 7.054], [2.654, 7.662, 7.054], [2.654, 3.065, 7.137], [0.0, 7.662, 7.137], [7.962, 3.065, 7.137], [5.308, 7.662, 7.137], [1.327, 0.766, 7.137], [-1.327, 5.363, 7.137], [6.635, 0.766, 7.137], [3.981, 5.363, 7.137], [3.981, 0.766, 7.137], [1.327, 5.363, 7.137], [9.289, 0.766, 7.137], [6.635, 5.363, 7.137]]}}, {"contact_thickness": "6 planes", "contact_strains": [0.0099, 0.0099], "area_A2": 97.61, "weight": 0.5, "values": {"electron_barrier_eV": 0.572, "hole_barrier_eV": 0.804, "work_function_of_slab_underside_eV": 4.945, "vacuum_level_change_on_adding_sheet_eV": -0.7, "rigid_work_of_separation_J_per_m2": 0.884, "spacing_between_outer_planes_A": 2.65}, "largest_force_eV_per_A": 0.036, "structure_from_learned_potential": {"cell_A": [[10.616, 0.0, 0.0], [-5.308, 9.194, 0.0], [0.0, 0.0, 31.096]], "symbols": ["Mo", "Te", "Te", "Mo", "Te", "Te", "Mo", "Te", "Te", "Mo", "Te", "Te", "Mo", "Te", "Te", "Mo", "Te", "Te", "Mo", "Te", "Te", "Mo", "Te", "Te", "Mo", "Te", "Te", "Au", "Au", "Au", "Au", "Cu", "Cu", "Cu", "Cu", "Cu", "Cu", "Cu", "Cu", "Cu", "Cu", "Cu", "Cu", "Au", "Au", "Au", "Au", "Cu", "Cu", "Cu", "Cu", "Cu", "Cu", "Cu", "Cu", "Cu", "Cu", "Cu", "Cu", "Au", "Au", "Au", "Au", "Cu", "Cu", "Cu", "Cu", "Cu", "Cu", "Cu", "Cu", "Cu", "Cu", "Cu", "Cu", "Au", "Au", "Au", "Au", "Cu", "Cu", "Cu", "Cu", "Cu", "Cu", "Cu", "Cu", "Cu", "Cu", "Cu", "Cu", "Au", "Au", "Au", "Au", "Cu", "Cu", "Cu", "Cu", "Cu", "Cu", "Cu", "Cu", "Cu", "Cu", "Cu", "Cu", "Au", "Au", "Au", "Au", "Cu", "Cu", "Cu", "Cu", "Cu", "Cu", "Cu", "Cu", "Cu", "Cu", "Cu", "Cu"], "positions_A": [[7.957, -0.506, 22.249], [7.958, 1.533, 24.044], [7.959, 1.534, 20.431], [6.189, 2.558, 22.248], [6.211, 4.596, 24.053], [6.163, 4.603, 20.451], [4.427, 5.627, 22.294], [4.428, 7.682, 24.054], [4.409, 7.639, 20.452], [11.503, -0.512, 22.226], [11.484, 1.515, 24.053], [11.514, 1.556, 20.454], [9.725, 2.556, 22.249], [9.706, 4.595, 24.053], [9.755, 4.602, 20.453], [7.957, 5.629, 22.226], [7.959, 7.662, 24.019], [7.959, 7.664, 20.377], [15.029, -0.513, 22.227], [15.05, 1.515, 24.052], [15.02, 1.555, 20.454], [13.266, 2.548, 22.296], [13.268, 4.598, 24.096], [13.267, 4.598, 20.56], [11.489, 5.626, 22.295], [11.49, 7.681, 24.054], [11.508, 7.638, 20.452], [5.315, 0.002, 17.764], [2.655, 4.595, 17.775], [-0.007, 0.001, 17.763], [-2.653, 4.589, 17.763], [2.653, 9.261, 17.722], [5.319, 4.648, 17.767], [-2.655, 9.228, 17.747], [-0.011, 4.647, 17.767], [1.278, 6.878, 17.769], [3.94, 2.26, 17.768], [-4.015, 6.874, 17.745], [-1.39, 2.26, 17.72], [4.029, 6.879, 17.769], [6.694, 2.263, 17.72], [-1.296, 6.876, 17.746], [1.365, 2.26, 17.767], [2.654, 7.662, 15.636], [5.308, 3.065, 15.636], [-2.654, 7.662, 15.636], [0.0, 3.065, 15.636], [5.308, 7.662, 15.638], [7.962, 3.065, 15.638], [0.0, 7.662, 15.638], [2.654, 3.065, 15.638], [3.981, 5.363, 15.638], [6.635, 0.766, 15.638], [-1.327, 5.363, 15.638], [1.327, 0.766, 15.638], [6.635, 5.363, 15.638], [9.289, 0.766, 15.638], [1.327, 5.363, 15.638], [3.981, 0.766, 15.638], [5.308, 6.129, 13.493], [7.962, 1.532, 13.493], [0.0, 6.129, 13.493], [2.654, 1.532, 13.493], [-2.654, 6.129, 13.494], [0.0, 1.532, 13.494], [2.654, 6.129, 13.494], [5.308, 1.532, 13.494], [6.635, 3.831, 13.494], [3.981, 8.428, 13.494], [1.327, 3.831, 13.494], [-1.327, 8.428, 13.494], [-1.327, 3.831, 13.494], [-3.981, 8.428, 13.494], [3.981, 3.831, 13.494], [1.327, 8.428, 13.494], [-2.654, 4.597, 11.341], [0.0, 0.0, 11.341], [2.654, 4.597, 11.341], [5.308, 0.0, 11.341], [0.0, 4.597, 11.345], [-2.654, 9.194, 11.345], [5.308, 4.597, 11.345], [2.654, 9.194, 11.345], [-1.327, 2.298, 11.345], [-3.981, 6.896, 11.345], [3.981, 2.298, 11.345], [1.327, 6.896, 11.345], [1.327, 2.298, 11.345], [-1.327, 6.896, 11.345], [6.635, 2.298, 11.345], [3.981, 6.896, 11.345], [0.0, 3.065, 9.228], [-2.654, 7.662, 9.228], [5.308, 3.065, 9.228], [2.654, 7.662, 9.228], [2.654, 3.065, 9.184], [0.0, 7.662, 9.184], [7.962, 3.065, 9.184], [5.308, 7.662, 9.184], [1.327, 0.766, 9.184], [-1.327, 5.363, 9.184], [6.635, 0.766, 9.184], [3.981, 5.363, 9.184], [3.981, 0.766, 9.184], [1.327, 5.363, 9.184], [9.289, 0.766, 9.184], [6.635, 5.363, 9.184], [2.654, 1.532, 7.0], [0.0, 6.129, 7.0], [7.962, 1.532, 7.0], [5.308, 6.129, 7.0], [5.308, 1.532, 7.096], [2.654, 6.129, 7.096], [0.0, 1.532, 7.096], [-2.654, 6.129, 7.096], [-1.327, 8.428, 7.096], [1.327, 3.831, 7.096], [3.981, 8.428, 7.096], [6.635, 3.831, 7.096], [1.327, 8.428, 7.096], [3.981, 3.831, 7.096], [-3.981, 8.428, 7.096], [-1.327, 3.831, 7.096]]}, "structure_after_dft": {"cell_A": [[10.616, 0.0, 0.0], [-5.308, 9.194, 0.0], [0.0, 0.0, 31.096]], "symbols": ["Mo", "Te", "Te", "Mo", "Te", "Te", "Mo", "Te", "Te", "Mo", "Te", "Te", "Mo", "Te", "Te", "Mo", "Te", "Te", "Mo", "Te", "Te", "Mo", "Te", "Te", "Mo", "Te", "Te", "Au", "Au", "Au", "Au", "Cu", "Cu", "Cu", "Cu", "Cu", "Cu", "Cu", "Cu", "Cu", "Cu", "Cu", "Cu", "Au", "Au", "Au", "Au", "Cu", "Cu", "Cu", "Cu", "Cu", "Cu", "Cu", "Cu", "Cu", "Cu", "Cu", "Cu", "Au", "Au", "Au", "Au", "Cu", "Cu", "Cu", "Cu", "Cu", "Cu", "Cu", "Cu", "Cu", "Cu", "Cu", "Cu", "Au", "Au", "Au", "Au", "Cu", "Cu", "Cu", "Cu", "Cu", "Cu", "Cu", "Cu", "Cu", "Cu", "Cu", "Cu", "Au", "Au", "Au", "Au", "Cu", "Cu", "Cu", "Cu", "Cu", "Cu", "Cu", "Cu", "Cu", "Cu", "Cu", "Cu", "Au", "Au", "Au", "Au", "Cu", "Cu", "Cu", "Cu", "Cu", "Cu", "Cu", "Cu", "Cu", "Cu", "Cu", "Cu"], "positions_A": [[7.958, -0.505, 22.161], [7.958, 1.534, 23.95], [7.958, 1.534, 20.34], [6.192, 2.554, 22.162], [6.213, 4.594, 23.963], [6.153, 4.604, 20.371], [4.426, 5.624, 22.216], [4.427, 7.688, 23.963], [4.406, 7.63, 20.371], [11.498, -0.51, 22.142], [11.48, 1.516, 23.963], [11.519, 1.562, 20.371], [9.724, 2.554, 22.161], [9.702, 4.594, 23.963], [9.762, 4.604, 20.371], [7.958, 5.622, 22.142], [7.958, 7.664, 23.926], [7.958, 7.664, 20.302], [15.034, -0.51, 22.141], [15.052, 1.516, 23.963], [15.014, 1.563, 20.371], [13.266, 2.548, 22.216], [13.266, 4.599, 24.01], [13.266, 4.599, 20.484], [11.49, 5.624, 22.215], [11.489, 7.688, 23.963], [11.51, 7.63, 20.371], [5.317, 0.005, 17.724], [2.654, 4.597, 17.759], [-0.009, 0.006, 17.724], [-2.654, 4.587, 17.724], [2.654, 9.265, 17.682], [5.325, 4.641, 17.743], [-2.654, 9.226, 17.706], [-0.017, 4.64, 17.743], [1.281, 6.889, 17.742], [3.952, 2.263, 17.743], [-4.008, 6.88, 17.707], [-1.388, 2.264, 17.683], [4.026, 6.889, 17.743], [6.696, 2.263, 17.683], [-1.3, 6.88, 17.706], [1.356, 2.263, 17.743], [2.654, 7.662, 15.62], [5.308, 3.065, 15.62], [-2.654, 7.662, 15.62], [0.0, 3.065, 15.62], [5.308, 7.662, 15.611], [7.962, 3.065, 15.611], [0.0, 7.662, 15.611], [2.654, 3.065, 15.611], [3.981, 5.363, 15.611], [6.635, 0.766, 15.611], [-1.327, 5.363, 15.611], [1.327, 0.766, 15.611], [6.635, 5.363, 15.611], [9.289, 0.766, 15.611], [1.327, 5.363, 15.611], [3.981, 0.766, 15.611], [5.308, 6.129, 13.498], [7.962, 1.532, 13.498], [0.0, 6.129, 13.498], [2.654, 1.532, 13.498], [-2.654, 6.129, 13.501], [0.0, 1.532, 13.501], [2.654, 6.129, 13.501], [5.308, 1.532, 13.501], [6.635, 3.831, 13.501], [3.981, 8.428, 13.501], [1.327, 3.831, 13.501], [-1.327, 8.428, 13.501], [-1.327, 3.831, 13.501], [-3.981, 8.428, 13.501], [3.981, 3.831, 13.501], [1.327, 8.428, 13.501], [-2.654, 4.597, 11.375], [0.0, 0.0, 11.375], [2.654, 4.597, 11.375], [5.308, 0.0, 11.375], [0.0, 4.597, 11.38], [-2.654, 9.194, 11.38], [5.308, 4.597, 11.38], [2.654, 9.194, 11.38], [-1.327, 2.298, 11.38], [-3.981, 6.896, 11.38], [3.981, 2.298, 11.38], [1.327, 6.896, 11.38], [1.327, 2.298, 11.38], [-1.327, 6.896, 11.38], [6.635, 2.298, 11.38], [3.981, 6.896, 11.38], [0.0, 3.065, 9.285], [-2.654, 7.662, 9.285], [5.308, 3.065, 9.285], [2.654, 7.662, 9.285], [2.654, 3.065, 9.248], [0.0, 7.662, 9.248], [7.962, 3.065, 9.248], [5.308, 7.662, 9.248], [1.327, 0.766, 9.248], [-1.327, 5.363, 9.248], [6.635, 0.766, 9.248], [3.981, 5.363, 9.248], [3.981, 0.766, 9.248], [1.327, 5.363, 9.248], [9.289, 0.766, 9.248], [6.635, 5.363, 9.248], [2.654, 1.532, 7.084], [0.0, 6.129, 7.084], [7.962, 1.532, 7.084], [5.308, 6.129, 7.084], [5.308, 1.532, 7.172], [2.654, 6.129, 7.172], [0.0, 1.532, 7.172], [-2.654, 6.129, 7.172], [-1.327, 8.428, 7.172], [1.327, 3.831, 7.172], [3.981, 8.428, 7.172], [6.635, 3.831, 7.172], [1.327, 8.428, 7.172], [3.981, 3.831, 7.172], [-3.981, 8.428, 7.172], [-1.327, 3.831, 7.172]]}}], "notes_on_the_results": {"notes": ["some of the sheet's atoms lie about a bond's length from the contact's, so mixed states may lie in its gap"]}, "run_times": ["starting structure from the learned potential PET-MAD, 2 runs (107 to 123 atoms): 43 to 56 s each on 16 vCPUs (Intel Xeon).", "r²SCAN+rVV10 relaxation in our DFT code, 2 runs (107 to 123 atoms): 535 to 674 s each on 60 vCPUs (AMD EPYC).", "r²SCAN+rVV10 single point in our DFT code, 2 runs (107 to 123 atoms): 286 to 414 s each on 60 vCPUs (AMD EPYC).", "r²SCAN+rVV10 single points on the whole and its two parts in our DFT code, 2 runs (107 to 123 atoms): 228 to 381 s each on 60 vCPUs (AMD EPYC)."]}